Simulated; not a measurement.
{"formula": "CaNi2As2", "space_group": "I4/mmm", "property": "electric field gradients and quadrupole couplings", "method": {"name": "r²SCAN", "program": "our DFT code", "known_error": "In our tests on 74 crystals, 83 quadrupole couplings of various elements lay typically 10% from the measured ones, and within 25% four times in five, though small ones can be far off."}, "notes": ["The gradients are for atoms at rest. Vzz is the tensor's principal value of largest size. A coupling is the size of eQVzz/h, for the isotope's tabulated quadrupole moment Q (Stone, IAEA, INDC(NDS)-0833, 2021).", "The gradient at Ni is less sure than the known error says. In our repeats of gradients over 0.3 × 10²¹ V/m² that passed our other checks, our DFT code's and VASP's sizes differed by over a quarter at 17 of 48 sites of Ni and 12 of 44 of Ir, against 4% of all others."], "caution": "Some of these results are doubtful; see the notes after them.", "structure": {"cell": {"a": 4.065, "c": 9.884}, "sites": [["Ca", "2a", 0, 0, 0], ["Ni", "4d", 0, 0.5, 0.25], ["As", "4e", 0, 0, 0.3675]], "relaxed_in": "r²SCAN", "starting_structure": "a calculated one from the Materials Project"}, "values": {"sites": {"Ca": {"Vzz_1e21_V_per_m2": -0.63, "asymmetry": 0.0, "isotope": "43Ca", "quadrupole_coupling_size_MHz": 0.62, "highest_NQR_line_MHz": 0.133}, "Ni": {"Vzz_1e21_V_per_m2": 1.59, "asymmetry": 0.0, "isotope": "61Ni", "quadrupole_coupling_size_MHz": 6.21, "highest_NQR_line_MHz": 3.11}, "As": {"Vzz_1e21_V_per_m2": 14.8, "asymmetry": 0.0, "Vzz_axis": "along c (towards a neighbouring As)", "isotope": "75As", "quadrupole_coupling_size_MHz": 111, "highest_NQR_line_MHz": 55.5}}}, "ground_state": {"method": "r²SCAN", "program": "our DFT code", "energy_above_hull_meV_per_atom": 0, "magnetic_order": "none"}, "notes_on_the_results": {"notes": ["By Löwdin's projections, As's p orbital along the axis of Vzz holds 1.11 electrons, and the two across it 1.37 each on average. These counts move charge from anions to cations, so they compare only between sites with like neighbours, and to about 0.03 electron. They can explain a change of tens of percent in a gradient, but no smaller one.", "At Ca and Ni, a coarser mesh of k-points may change the gradient by up to a quarter, or by 0.04 × 10²¹ V/m² where it is small."]}, "run_times": {"this_property": ["Our DFT code, r²SCAN single point with electric field gradients, 2 runs (5 atoms): 14 s (2,304 k-points) and 23 s (4,800 k-points) on 4 vCPUs (AMD EPYC).", "Our DFT code, r²SCAN single point (5 atoms, 1,125 k-points): 10 s on 4 vCPUs (AMD EPYC).", "Together these used 3.1 vCPU-minutes."]}}